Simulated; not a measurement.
{"formula": "Fe3Al2Ge", "space_group": "P6_3/mmc", "property": "pair of antisites", "of": {"defect": "Al and Fe on each other's sites", "charge": 0}, "method": {"name": "r²SCAN supercell, relaxed in a fixed cell", "program": "dft", "known_error": "It wasn't checked against measurement; in our tests larger cells changed it by up to 0.52 eV, and may change it by more where the two atoms aren't neighbours or leave their sites."}, "notes": ["Two nearby atoms of unlike elements, from among Al, Fe and Ge, were exchanged in an antiferromagnetic supercell of 96 atoms that repeats every 9.8 Å, and all atoms were relaxed in the fixed cell.", "The remaining notes are on the crystal's structure and ground state.", "r²SCAN puts the magnetic metals Cr, Fe and Co too low in energy beside many of their compounds, so one that has been made can seem unstable, most of all where that element is among its competing phases.", "r²SCAN can give a metal moments that are too large, or that the real one lacks, and can choose the wrong order."], "values": {"energy_to_exchange_two_nearby_atoms_eV": 0.96}, "structure": {"cell": {"a": 4.905, "c": 7.535}, "sites": [["Fe", "6h", 0.1727, 0.3454, 0.25], ["Al", "4f", "1/3", "2/3", 0.5646], ["Ge", "2a", 0, 0, 0]], "relaxed_in": "r²SCAN", "starting_structure": "a calculated one from the Alexandria database"}, "ground_state": {"method": "r²SCAN", "program": "dft", "energy_above_hull_meV_per_atom": 52, "magnetic_order": "antiferromagnetic"}, "notes_on_the_results": {"notes": ["The cheapest pair is Al–Fe (2.74 Å), whose exchange takes 0.96 eV.", "The mean distance to the atoms that were nearest to each site goes from 2.85 to 2.85 Å with Fe on Al's site (5 Al, 8 Fe and 3 Ge, which end at 2.65 to 3.09 Å) and from 2.43 to 2.47 Å with Al on Fe's site (4 Fe and 2 Ge, which end at 2.36 to 2.56 Å).", "The exchanged atoms' moments: Fe +3.2 μB, against −2.3 on its own site. Each is counted in a sphere whose size follows the atom's shortest bond, so part of a change can come from that. It has a net moment of 6.53 μB.", "A learned potential (PET-OMat) gave DFT its first guesses, and found no other low minimum by pushing the atoms around this pair, leaving aside any in which it goes back. Also relaxed: Al–Ge (2.87 Å), 0.05 eV higher; Al–Fe (2.82 Å), 0.14 eV higher; Fe–Ge (2.39 Å), 0.47 eV higher. Part of that comparison is only on the relaxation's coarser k-points."]}, "run_times": {"this_property": ["The learned potential PET-OMat, relaxations of a supercell with an antisite pair (96 atoms, 4 defect positions): 45 s on 16 vCPUs (AMD EPYC).", "r²SCAN relaxation in a fixed cell, 5 runs (96 atoms, 18 k-points, spin-polarised): from 3.4 min (6 steps) to 4.0 min (5 steps) on 16 vCPUs, summing to 18 min.", "r²SCAN relaxation in a fixed cell, 2 runs (96 atoms, 18 k-points, spin-polarised, 4 steps): 9 s each on one H100 GPU.", "r²SCAN single point, 2 runs (96 atoms, spin-polarised): 3.5 min (18 k-points) and 6.1 min (144 k-points) on 16 vCPUs.", "r²SCAN single point, 2 runs (96 atoms, 18 k-points, spin-polarised): 7.1 to 7.6 min each on 4 vCPUs (Intel Xeon 6975P-C).", "r²SCAN single point (96 atoms, 144 k-points, spin-polarised): 19 s on one H100 GPU.", "r²SCAN single point (96 atoms, 144 k-points, spin-polarised): 15 min on 32 vCPUs (AMD EPYC).", "r²SCAN single point, 2 runs (12 atoms, spin-polarised): 12 s (144 k-points) and 72 s (1,152 k-points) on 4 vCPUs.", "Together these used 17 vCPU-hours and 36 s of an H100.", "Its runs, timed or not, include those on the perfect crystal."]}}